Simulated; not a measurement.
{"formula": "Cs3CaGe2Cl9", "space_group": "P-3m1", "property": "orbital make-up of the electronic states", "method": {"name": "r²SCAN+rVV10, with Löwdin's projections of the states", "program": "our DFT code", "known_error": "In our tests on 61 crystals, our DFT code and VASP agreed within 0.05 eV on a centre and 1 point on a share nine times in ten, but another choice of orbitals often changes a share by 10 to 60% of itself, and typically moves a centre by 0.1 eV, or by 0.3 for an early metal's d and 0.7 for a metal's p."}, "notes": ["Our DFT code projects the states on free atoms' orbitals, made orthogonal by Löwdin's method, and our own script averages over energy, so counts and shares are approximate.", "A shell's centre is the mean energy of the middle 80% of its filled states, over all its element's atoms, and its marks are the means around their 10% and 90% points. Its count includes its share of the bonds, so a formally empty shell has one too.", "Energies are from the valence-band top, and states are counted down to −17 eV. A shell may have gaps between its marks, so its centre is a mean and needn't be a level. Weight in a distant band can pull a mark far out, and the centre too.", "The shares of the highest filled and the lowest empty state are means over any states that are degenerate with them. Those within 0.3 eV can differ, since a flatter band nearby can outweigh that state.", "The rest of the states lies in shells that aren't named, such as most elements' outer s, or in no orbital, as between the atoms. Most metals' empty p shells aren't projected on, so their neighbours' counts and shares take in part of that weight.", "The empty d shell of Ca is projected on for the shares, and not for the counts.", "The empty d shell of Cs isn't projected on, so the other atoms' shares take in part of that weight.", "The d shell of Ca is wide enough to take in part of the neighbours' states, so its weight in the filled states can be too high.", "These states are calculated without spin–orbit coupling, which would split Cs 5p.", "The remaining notes are on the crystal's structure and ground state.", "The gap of a halide in r²SCAN+rVV10 is typically 25 to 35% too narrow, by our tests."], "values": {"filled_shells": {"Cs 5p": {"electrons_per_atom": 6.0, "centre_eV": -7.67, "lower_mark_eV": -7.7, "upper_mark_eV": -7.6}, "Ge 4s": {"electrons_per_atom": 1.9, "centre_eV": -6.16, "lower_mark_eV": -10.3, "upper_mark_eV": -0.6}, "Ge 4p": {"electrons_per_atom": 1.5, "centre_eV": null, "lower_mark_eV": null, "upper_mark_eV": -3.0}, "Cl 3p": {"electrons_per_atom": 5.6, "centre_eV": -2.9, "lower_mark_eV": -4.6, "upper_mark_eV": -2.0}}, "shares_within_0.3_eV_of_the_valence_band_top_percent": {"Cl 3p": 57, "Ge 4s": 34, "Ge 4p": 4, "Ca 3d": 1, "the rest": 4}, "shares_within_0.3_eV_of_the_conduction_band_bottom_percent": {"Ge 4p": 71, "Cl 3p": 9, "Ca 3d": 3, "the rest": 16}, "shares_of_the_highest_filled_state_percent": {"Cl 3p": 59, "Ge 4s": 35, "Ge 4p": 3, "the rest": 3}, "shares_of_the_lowest_empty_state_percent": {"Ge 4p": 71, "Cl 3p": 5, "Ca 3d": 2, "Ge 4s": 1, "the rest": 21}}, "structure": {"cell": {"a": 7.484, "c": 9.166}, "sites": [["Cs", "1a", 0, 0, 0], ["Cs", "2d", "1/3", "2/3", 0.3319], ["Ca", "1b", 0, 0, 0.5], ["Ge", "2d", "1/3", "2/3", 0.8378], ["Cl", "3e", 0.5, 0, 0], ["Cl", "6i", 0.1689, 0.8311, 0.6695]], "relaxed_in": "r²SCAN+rVV10", "starting_structure": "a calculated one from the Alexandria database"}, "ground_state": {"method": "r²SCAN+rVV10", "program": "our DFT code", "energy_above_hull_meV_per_atom": 28, "magnetic_order": "none"}, "notes_on_the_results": {"notes": ["Part of Ge 4p lies far down, among the s bands, which pull its lower mark down to −15.2 eV, and can pull its centre too, which comes out at −6.07 eV, so neither is given as a value.", "The highest energy at which Cs 5p holds most of the states is −7.58 eV, with no empty range between that and the next filled states."]}, "run_times": {"this_property": ["Our DFT code, r²SCAN+rVV10 single point with density of states, 2 runs (15 atoms, 48 k-points, 486-point k-mesh for the density of states): 27 to 29 s each on 16 vCPUs (Intel Xeon).", "Of these, the runs added for the analysis of the shells (methods run: r²SCAN+rVV10) used 7.7 vCPU-minutes.", "Of these, the runs added for the analysis of the band edges (methods run: r²SCAN+rVV10) used 7.2 vCPU-minutes.", "A calculation may also rest on runs that weren't added for it."]}}